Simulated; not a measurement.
{"formula": "Mg9V10O24", "space_group": "P-1", "property": "refractive index and optical absorption", "method": {"name": "r²SCAN+U by independent particles, moved to HSE06's gap, without excitons, local fields, phonons or spin–orbit coupling", "program": "dft", "known_error": "We have no test on magnets, and in our tests on 54 other crystals with direct gaps over 1.2 eV, it missed the refractive index measured below the gap by 3% on average."}, "notes": ["HSE06 can hold up moments and open a false gap in a compound that is really a metal, as many with one d electron or a mixed valence are.", "The onsets share the error of HSE06's gap. In our tests on seven magnetic oxides of Ti or V, HSE06's gap was 0.9 to 2.2 eV wider than the measured one.", "Coordinates of k are in the reciprocal axes of the conventional cell.", "The remaining notes are on the crystal's structure and ground state.", "In our tests on oxides, the gap in r²SCAN with a U missed measured ones by 0.5 eV on average, and was about as often too wide as too narrow.", "r²SCAN+U can choose the wrong magnetic order, or give one to a crystal that really has none.", "With a U, an order of the d orbitals can distort a crystal far more than it really does."], "caution": "Some of these results are doubtful; see the notes after them.", "structure": {"cell": {"a": 5.892, "b": 5.907, "c": 15.024, "alpha": 89.11, "beta": 89.5, "gamma": 60.28}, "sites": [["Mg", "1a", 0, 0, 0], ["Mg", "1c", 0, 0.5, 0], ["Mg", "1d", 0.5, 0, 0], ["Mg", "2i", 0.1678, 0.6664, 0.5418], ["Mg", "2i", 0.1722, 0.6604, 0.7995], ["Mg", "2i", 0.4927, 0.0019, 0.8464], ["V", "1e", 0.5, 0.5, 0], ["V", "1f", 0.5, 0, 0.5], ["V", "2i", 0.1607, 0.6729, 0.1647], ["V", "2i", 0.1672, 0.1667, 0.6627], ["V", "2i", 0.3234, 0.835, 0.3376], ["V", "2i", 0.3262, 0.3466, 0.3373], ["O", "2i", 0.0019, 0.4702, 0.7473], ["O", "2i", 0.0085, 0.9808, 0.2569], ["O", "2i", 0.1604, 0.1708, 0.9158], ["O", "2i", 0.1714, 0.6626, 0.4107], ["O", "2i", 0.1777, 0.6641, 0.9301], ["O", "2i", 0.1929, 0.1593, 0.4179], ["O", "2i", 0.3342, 0.8313, 0.0842], ["O", "2i", 0.3382, 0.3307, 0.0798], ["O", "2i", 0.3394, 0.8537, 0.5844], ["O", "2i", 0.3498, 0.3097, 0.5879], ["O", "2i", 0.4641, 0.5144, 0.252], ["O", "2i", 0.4829, 0.0134, 0.2747]], "relaxed_in": "r²SCAN+U (U = 1 eV on V)", "starting_structure": "a calculated one from the Materials Project"}, "values": {"refractive_index_at_long_wavelengths": 1.98, "electronic_permittivity": 3.94, "refractive_index_at_589_nm": 2.06, "refractive_index_at_589_nm_by_polarisation": {"at 45° from a": 2.01, "at 44° from c": 2.04, "at 40° from b": 2.12}, "birefringence_at_long_wavelengths": 0.071, "birefringence_at_589_nm": 0.112, "abbe_number": null, "onset_of_direct_absorption_at_1_per_μm_eV": 2.95, "onset_above_band_gap_eV": 0.73, "onset_of_direct_absorption_at_10_per_μm_eV": 3.23, "direct_absorption_at_589_nm_per_μm": 0, "efficiency_of_an_ideal_solar_cell_0.5_μm_thick_by_direct_absorption_percent": 4.3}, "ground_state": {"method": "r²SCAN+U", "program": "dft", "energy_above_hull_meV_per_atom": 87, "magnetic_order": "ferrimagnetic"}, "notes_on_the_results": {"notes": ["Every transition is moved up by 1.55 eV, which makes the least direct gap 2.28 eV, as in HSE06. The band gap in HSE06 is 2.22 eV, and without phonons nothing is absorbed between the two.", "The transition across r²SCAN+U's least direct gap, at the zone-boundary point k = (0, 0.5, 0), is forbidden or nearly so: its Kane energy 2|p|²/m is under 0.01 eV. No transition at that point up to 3.0 eV higher has a mean Kane energy of 1 eV.", "Direct absorption that is under 1 per μm, but can still matter in a thick piece, begins at the least direct gap of 2.28 eV.", "Some polarisation reaches 1 per μm at 2.92 eV, and at 3.14 eV all of them do, a spread of 0.21 eV. The first polarisation lies at 3° from b and the last at 47° from a, 87° apart.", "Up to 9 eV, the mean ε₂, smoothed, has peaks of 2.3 at 3.4 eV, 0.84 at 4.6 eV and 1.8 at 6.0 eV.", "The mean index rises by 0.0748 from 656 to 486 nm, for an Abbe number of 14.1, which doesn't count, since the crystal absorbs at or near those wavelengths.", "Sunlight (AM1.5G) offers 10.3 mA/cm² above the band gap of 2.22 eV, of which a film 500 nm thick on a mirror, with no reflection at its front, absorbs 2.5 by direct transitions. With only the radiative loss of a perfect absorber with that gap, a film's efficiency would be 4.3%. That is as uncertain as the absorption near the edge.", "The shift exceeds the gap that it corrects, so the strength of the absorption near the edge is uncertain. Where that absorption is strong, the index is uncertain too, even at long wavelengths. In a magnet one shift for all transitions is crude, and those within an ion's own shell, which colour many such crystals, are missing.", "The remaining notes are on the crystal's structure and ground state.", "The crystal's relaxation began in space group C2/m with 43 atoms in the primitive cell, and didn't keep that symmetry.", "Against the structure on which the magnetic orders were first compared, the lowest one's relaxation strains the crystal by up to 1.2% and shifts atoms by up to 0.08 Å."]}, "run_times": {"this_property": ["HSE06 single point with band energies (43 atoms, 24 k-points, bands at 5 k-points, spin-polarised): 3.7 min on 32 vCPUs (AMD EPYC).", "r²SCAN+U single point with independent-particle optics (43 atoms, 112 k-points, 158 empty bands, spin-polarised): 54 min on 16 vCPUs (AMD EPYC).", "r²SCAN+U single point with independent-particle optics (43 atoms, 112 k-points, 1 k-point for the optics, 102 empty bands, spin-polarised): 56 s on one H100 GPU.", "Together these used 16 vCPU-hours and 56 s of an H100."]}}